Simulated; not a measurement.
{"formula": "CaMoF5", "space_group": "C2/c", "property": "effective masses", "method": {"name": "r²SCAN+U without spin–orbit coupling or phonons, as the bare bands' conductivity masses, averaged over each edge's carriers at 300 K", "program": "The DFT code and BoltzTraP2 26.3.1"}, "notes": ["A carrier's mass is the harmonic mean over directions.", "The distance to the next band is the least at one k-point, among the states within 0.1 eV of the edge.", "A density-of-states mass is that of one band with both spins which would hold as many carriers.", "The moments are held in their order, which a real crystal may have lost at 300 K. Another order, even of nearly the same energy, can halve or double a heavy mass.", "These masses can depend strongly on the U, and with the same U two codes differed by a quarter in one of our tests. Real carriers in such a crystal may hop as small polarons, which are left out.", "Coordinates of k are in the reciprocal axes of the conventional cell.", "The remaining notes are on the crystal's structure and ground state.", "The gap in r²SCAN+U may be too narrow, but a U on Mo or W can also open a gap in a crystal that is really a metal.", "r²SCAN+U can choose the wrong magnetic order, or give one to a crystal that really has none."], "caution": "Some of these results are doubtful; see the notes after them.", "structure": {"cell": {"a": 9.272, "b": 6.746, "c": 7.821, "beta": 114.61}, "sites": [["Ca", "4e", 0, 0.4625, 0.25], ["Mo", "4a", 0, 0, 0], ["F", "4e", 0, 0.1056, 0.25], ["F", "8f", 0.0108, 0.3035, 0.9684], ["F", "8f", 0.2399, 0.0263, 0.6253]], "relaxed_in": "r²SCAN+U (U = 2.7 eV on Mo)", "starting_structure": "a calculated one from the Alexandria database"}, "values": {"electron_mass_mₑ": 1.4, "electron_masses_by_direction_mₑ": {"along c": 0.53, "along b": 4.6, "normal to the bc plane": 32}, "electron_density_of_states_mass_mₑ": 2.0, "effective_density_of_conduction_states_at_300_K_per_cm3": 7.1e+19, "conduction_bottom_at": "Γ", "distance_to_the_next_conduction_band_of_its_spin_eV": 0.74, "distance_to_the_conduction_bottom_of_the_other_spin_eV": 0.33, "hole_mass_mₑ": 4.5, "hole_masses_by_direction_mₑ": {"along c": 1.7, "normal to the bc plane": 27, "along b": 38}, "hole_density_of_states_mass_mₑ": 4.9, "effective_density_of_valence_states_at_300_K_per_cm3": 2.7e+20, "valence_top_at": "zone-boundary point k = (1, 0, 0)", "distance_to_the_next_valence_band_of_its_spin_eV": 0.13, "distance_to_the_valence_top_of_the_other_spin_eV": "over 3"}, "ground_state": {"method": "r²SCAN+U", "program": "dft", "energy_above_hull_meV_per_atom": 32, "magnetic_order": "ferromagnetic", "kind_of_order_is_decided_in_this_method": false}, "notes_on_the_results": {"notes": ["Holes, whose edge lies at the zone-boundary point k = (1, 0, 0): 1.67 mₑ along c, 26.7 normal to the bc plane and 38.5 along b, with a harmonic mean of 4.54. Their density-of-states mass, that of one band with both spins which would hold as many carriers as all their valleys do, is 4.91 mₑ. At the edge's own wavevector, the next band of its spin lies 0.23 eV lower. Among the states within 0.1 eV of the edge, that vertical distance falls to about 0.13 eV. The other spin's edge lies about 3.14 eV lower.", "HSE06 puts the conduction bottom in the other spin, so the electrons' masses may differ from these.", "The remaining notes are on the crystal's structure and ground state.", "The magnetic order is undecided, since the lowest states are too close to rank with confidence.", "The gap depends on the order: in r²SCAN+U and on the same k-points, another state, with opposed spins and no net moment, has a gap that is 0.44 eV wider."], "on_the_method": {"known_error": "We have no test on magnets or on bands as narrow as its holes', whose masses depend strongly on the functional and the U, and whose real carriers often hop as small polarons."}}, "run_times": {"this_property": ["r²SCAN+U single point with band energies, 5 runs (14 atoms, 192 k-points, spin-polarised): from 22 s (bands at 72 k-points) to 43 s (bands at 260 k-points) on 16 vCPUs (AMD EPYC), summing to 3.0 min.", "BoltzTraP2, band interpolation and Boltzmann transport (14 atoms, 6 bands, 587 irreducible k-points): 7 s on 4 vCPUs (AMD EPYC).", "Together these used 49 vCPU-minutes."]}}